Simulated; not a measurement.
{"formula": "LiCu3TiS4", "space_group": "P-43m", "property": "effective masses", "method": {"name": "r²SCAN without spin–orbit coupling or phonons, as the bare bands' conductivity masses, averaged over each edge's carriers at 300 K", "program": "The DFT code and BoltzTraP2 26.3.1", "known_error": "In our tests against HSE06 with spin–orbit coupling, r²SCAN's mean masses were 8% off for the electrons of 12 semiconductors and 13% off for the holes of nine, which were mostly too light."}, "notes": ["The distance to the next band is the least at one k-point, among the states within 0.1 eV of the edge.", "Spin–orbit coupling splits a degenerate valence top, and in our tests on nine cubic crystals made the holes' density-of-states mass 1.8 times lighter.", "The remaining notes are on the crystal's structure and ground state.", "r²SCAN puts Cu's and Ag's filled d levels too high, so such a compound's gap is typically 0.6 to 1.1 eV too narrow, and can close."], "values": {"electron_mass_mₑ": 1.7, "electron_density_of_states_mass_mₑ": 3.6, "effective_density_of_conduction_states_at_300_K_per_cm3": 1.7e+20, "conduction_bottom_at": "X", "distance_to_the_next_conduction_band_eV": 0.35, "hole_mass_mₑ": 0.96, "hole_density_of_states_mass_mₑ": 2.1, "effective_density_of_valence_states_at_300_K_per_cm3": 7.8e+19, "valence_top_at": "R", "distance_to_the_next_valence_band_eV": 0.0}, "structure": {"cell": {"a": 5.475}, "sites": [["Li", "1a", 0, 0, 0], ["Cu", "3c", 0, 0.5, 0.5], ["Ti", "1b", 0.5, 0.5, 0.5], ["S", "4e", 0.2603, 0.2603, 0.2603]], "relaxed_in": "r²SCAN", "starting_structure": "a calculated one, made by putting other elements into a structure from the Materials Project or the Crystallography Open Database and relaxing it with the learned potential PET-OMat"}, "ground_state": {"method": "r²SCAN", "program": "dft", "energy_above_hull_meV_per_atom": 0, "magnetic_order": "none"}, "notes_on_the_results": {"notes": ["Three bands meet at the valence top, to within 5 meV."]}, "run_times": {"this_property": ["r²SCAN single point with band energies, 3 runs (9 atoms, 54 k-points): from 9 s (bands at 28 k-points) to 32 s (bands at 158 k-points) on 4 vCPUs, summing to 60 s.", "r²SCAN single point with band energies, 2 runs (9 atoms, 54 k-points, bands at 320 k-points): 11 to 14 s each on 16 vCPUs (AMD EPYC).", "BoltzTraP2, band interpolation and Boltzmann transport (9 atoms, 8 bands, 245 irreducible k-points): 5 s on 4 vCPUs (Intel Xeon).", "Together these used 11 vCPU-minutes."]}}